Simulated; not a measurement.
{"formula": "Ca2BiPdO6", "space_group": "P2_1/c", "property": "band gap", "method": {"name": "HSE06, without phonons or spin–orbit coupling, but for the values that name the coupling", "program": "dft", "known_error": "In our tests HSE06 closed several narrow gaps, of up to 0.3 eV, and an optical one of 0.75 eV. A zero can also be false where the real crystal has a lower symmetry."}, "notes": ["The calculation keeps the crystal's symmetry, so it could miss a gap that needs orbitals or charges to order, or atoms to pair."], "structure": {"cell": {"a": 5.558, "b": 5.783, "c": 9.622, "beta": 124.31}, "sites": [["Ca", "4e", 0.2711, 0.0615, 0.7523], ["Bi", "2a", 0, 0, 0], ["Pd", "2d", 0.5, 0, 0.5], ["O", "4e", 0.1456, 0.0463, 0.2595], ["O", "4e", 0.263, 0.6939, 0.0594], ["O", "4e", 0.371, 0.2052, 0.0576]], "relaxed_in": "r²SCAN", "starting_structure": "a calculated one from the Alexandria database"}, "values": {"band_gap_eV": 0.0, "band_gap_with_spin_orbit_eV": 0.0}, "ground_state": {"method": "r²SCAN", "program": "dft", "energy_above_hull_meV_per_atom": 45, "band_gap_eV": 0.0, "band_gap_with_spin_orbit_eV": 0.0, "magnetic_order": "none"}, "notes_on_the_results": {"notes": ["When HSE06 is made self-consistent with spin–orbit coupling, there is still no gap."]}, "run_times": {"this_property": ["HSE06 single point with band energies (20 atoms, 60 k-points, bands at 9 k-points): 39 s on 16 vCPUs (AMD EPYC).", "HSE06 single point (20 atoms, 60 k-points): 35 s on 16 vCPUs (AMD EPYC).", "r²SCAN+SOC single point with band energies (20 atoms, 96 k-points, with a search for the band edges over many further k-points): 40 s on 16 vCPUs (AMD EPYC).", "HSE06+SOC single point with band energies (20 atoms, 60 k-points, bands at 3 k-points): 6.5 min on 16 vCPUs (AMD EPYC).", "Together these used 2.2 vCPU-hours."]}}